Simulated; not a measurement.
{"formula": "CsMnInCl4", "space_group": "P2_1/m", "property": "refractive index and optical absorption", "method": {"name": "r²SCAN+U+rVV10 by independent particles, moved to HSE06's gap, without excitons, local fields, phonons or spin–orbit coupling", "program": "dft", "known_error": "We have no test on magnets, and in our tests on 54 other crystals with direct gaps over 1.2 eV, it missed the refractive index measured below the gap by 3% on average."}, "notes": ["In a magnet one shift for all transitions is crude, and those within an ion's own shell, which colour many such crystals, are missing.", "Spin–orbit coupling, which is left out, may change the gap and this spectrum.", "The onsets share the error of HSE06's gap. We have no test on such magnets, and in our tests on 44 magnetic insulators of 3d metals HSE06 missed the measured gap by 0.7 eV on average.", "Coordinates of k are in the reciprocal axes of the conventional cell.", "The remaining notes are on the crystal's structure and ground state.", "In our tests on five chlorides and bromides, the gap in r²SCAN with a U was up to 1.5 eV too narrow.", "r²SCAN+U+rVV10 can choose the wrong magnetic order, or give one to a crystal that really has none."], "values": {"refractive_index_at_long_wavelengths": 1.86, "electronic_permittivity": 3.47, "refractive_index_at_589_nm": 1.93, "refractive_index_at_589_nm_by_polarisation": {"at 7° from c": 1.9, "along b": 1.91, "nearly perpendicular to the bc plane": 1.97}, "birefringence_at_long_wavelengths": 0.047, "birefringence_at_589_nm": 0.069, "abbe_number": 17, "onset_of_direct_absorption_at_1_per_μm_eV": 3.61, "onset_above_band_gap_eV": 0.01, "onset_of_direct_absorption_at_10_per_μm_eV": 3.71, "direct_absorption_at_589_nm_per_μm": 0, "efficiency_of_an_ideal_solar_cell_0.5_μm_thick_by_direct_absorption_percent": 0.9}, "structure": {"cell": {"a": 6.304, "b": 7.202, "c": 9.584, "beta": 101.15}, "sites": [["Cs", "2e", 0.2404, 0.25, 0.0909], ["Mn", "2e", 0.3995, 0.25, 0.7034], ["In", "2e", 0.847, 0.25, 0.4793], ["Cl", "2e", 0.3755, 0.25, 0.4524], ["Cl", "2e", 0.7447, 0.25, 0.8452], ["Cl", "4f", 0.2269, 0.5168, 0.773]], "relaxed_in": "r²SCAN+U+rVV10 (U = 1.7 eV on Mn)", "starting_structure": "a calculated one from the Alexandria database"}, "ground_state": {"method": "r²SCAN+U+rVV10", "program": "dft", "energy_above_hull_meV_per_atom": 65, "magnetic_order": "antiferromagnetic"}, "notes_on_the_results": {"notes": ["Every transition is moved up by 0.48 eV, which makes the least direct gap 3.61 eV, as in HSE06. That is also its band gap, to within 0.02 eV.", "The transition across r²SCAN+U+rVV10's least direct gap, at a point near k = (0.49, 0.2, −0.43), is weak: its Kane energy 2|p|²/m is 0.86 eV, as a mean over polarisations. The first transition at that point whose mean Kane energy is 1 eV or more lies 0.67 eV higher.", "Some polarisation reaches 1 per μm at 3.61 eV, and at 4.43 eV all of them do, a spread of 0.82 eV. The first polarisation lies along b and the last nearly perpendicular to the ab plane, 90° apart.", "Up to 11 eV, the mean ε₂, smoothed by 0.1 eV, has peaks of 2.1 at 4.6 eV, 3.5 at 6.2 eV and 2.9 at 8.8 eV."]}, "run_times": {"this_property": ["HSE06 single point with band energies (14 atoms, 12 k-points, bands at 7 k-points, spin-polarised): 27 s on 16 vCPUs (AMD EPYC).", "PBEsol+U single point (14 atoms, 6 k-points, spin-polarised): 7 s on 4 vCPUs (Intel Xeon).", "HSE06 single point (14 atoms, 12 k-points, spin-polarised): 34 s on 16 vCPUs (Intel Xeon).", "r²SCAN+U+rVV10 single point with independent-particle optics (14 atoms, 90 k-points, 150 bands, k·p interpolation between the k-points, spin-polarised): 96 s on 16 vCPUs (Intel Xeon).", "r²SCAN+U+rVV10 single point with independent-particle optics (14 atoms, 90 k-points, 1 k-point for the optics, 42 empty bands, spin-polarised): 41 s on 16 vCPUs (AMD EPYC).", "Together these used 53 vCPU-minutes."]}}